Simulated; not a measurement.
{"formula": "InMoO4", "space_group": "P2_1/c", "property": "band gap", "method": {"name": "HSE06, without phonons or spin–orbit coupling", "program": "dft", "known_error": "In our one test on a magnet of a 4d or 5d metal HSE06's gap was about 2 eV wider than the measured one, and in 44 magnetic insulators of 3d metals it missed by 0.7 eV on average."}, "notes": ["Those differ slightly, which adds to the error of any difference between the runs, and can by itself fail a check.", "The least direct gap is taken within one spin.", "HSE06's band edges were sought on its k-mesh, at points where the ground state's bands lie at or near their edges, and where its own levels pointed to a narrower gap. So a place that symmetry doesn't fix is usually taken from those bands, and is only rough.", "HSE06 with spin–orbit coupling isn't set up here for magnets.", "Spin–orbit coupling, which is left out, may change this gap.", "An atomic sphere holds only a third to three quarters of a 4d or 5d ion's spin.", "Coordinates of k are in the reciprocal axes of the conventional cell.", "The remaining notes are on the crystal's structure and ground state.", "The gap in r²SCAN+U may be too narrow, but a U on Mo or W can also open a gap in a crystal that is really a metal.", "r²SCAN+U can choose the wrong magnetic order, or give one to a crystal that really has none.", "A U can give moments to a compound with one d electron that really has none, as it does the metal SrVO₃, and VO₂, whose ions really pair."], "caution": "Some of these results are doubtful; see the notes after them.", "values": {"band_gap_eV": 1.71, "gap_type": "indirect, but nearly direct", "valence_top_at": "near k = (0.3, 0, −0.5)", "conduction_bottom_at": "near k = (0.32, 0, 0.3)", "least_direct_gap_eV": 1.73, "least_direct_gap_at": "near k = (0.32, 0, 0.4)", "band_gap_with_spin_orbit_eV": null, "sizes_of_the_largest_moments_within_atomic_spheres_μB": {"Mo": 0.5}}, "structure": {"cell": {"a": 7.453, "b": 5.256, "c": 7.497, "beta": 101.06}, "sites": [["In", "4e", 0.1613, 0.2385, 0.3469], ["Mo", "4e", 0.3291, 0.748, 0.6679], ["O", "4e", 0.1026, 0.5738, 0.1884], ["O", "4e", 0.1954, 0.0547, 0.091], ["O", "4e", 0.3103, 0.6071, 0.9275], ["O", "4e", 0.4429, 0.1006, 0.7916]], "relaxed_in": "r²SCAN+U (U = 2.7 eV on Mo)", "starting_structure": "a calculated one from the Alexandria database"}, "ground_state": {"method": "r²SCAN+U", "program": "dft", "energy_above_hull_meV_per_atom": 26, "band_gap_eV": 1.35, "magnetic_order": "ferromagnetic"}, "notes_on_the_results": {"notes": ["At their nearest, the two edges' k-points lie 0.17 Å⁻¹ apart.", "Both edges belong to the majority spin.", "HSE06 can hold up moments and open a false gap in a compound of a 4d or 5d metal that is really a metal, as many ruthenates and molybdates are.", "The remaining notes are on the crystal's structure and ground state.", "Another structure of this formula, one from Alexandria in space group Cmmm, lies 18 meV per atom below the crystal."]}, "run_times": {"this_property": ["HSE06 single point with band energies (24 atoms, 24 k-points, bands at 8 k-points, spin-polarised): 89 s on 16 vCPUs (AMD EPYC).", "PBEsol+U single point, 2 runs (24 atoms, 12 k-points, spin-polarised): 10 s each on 4 vCPUs (AMD EPYC).", "PBEsol+U search for the lowest filling of the orbitals (24 atoms, 12 k-points, spin-polarised, light settings): 1.8 min on 4 vCPUs (AMD EPYC).", "HSE06 single point with band energies (24 atoms, 24 k-points, bands at 8 k-points, spin-polarised): 5.4 min on 16 vCPUs (AMD EPYC).", "Together these used 2.0 vCPU-hours."]}}